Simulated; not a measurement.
{"formula": "Cs4MnF6", "space_group": "R-3c", "property": "orbital make-up of the electronic states", "method": {"name": "r²SCAN+U (U = 1.7 eV on Mn), with Löwdin's projections of the states", "program": "our DFT code", "known_error": "In our tests on eleven compounds of Cr to Ni, VASP's U, which acts on other orbitals than our DFT code's, gave the d states 1 to 9 points more of the valence edge, in one made the lowest empty state another band's, and moved the d states' centre up by up to 0.4 eV and the anion's p down by up to 0.6 in the five where those were compared, while another choice of orbitals often changes a share by 10 to 60% of itself."}, "notes": ["Our DFT code projects the states on free atoms' orbitals, made orthogonal by Löwdin's method, and our own script averages over energy, so counts and shares are approximate.", "A shell's centre is the mean energy of the middle 80% of its filled states, over all its element's atoms, and its marks are the means around their 10% and 90% points. Its count includes its share of the bonds, so a formally empty shell has one too.", "What a shell has below the lowest energy that is counted, as in the 2s bands of N, O and F, is left out, so its count can be short.", "Energies are from the valence-band top, and states are counted down to −12 eV, or −17 for Cs 5p. A shell may have gaps between its marks, so its centre is a mean and needn't be a level. Weight in a distant band can pull a mark far out, and the centre too.", "The U lowers the filled states of the shell that it acts on and raises the empty ones, so these figures depend on its size.", "The shares of the highest filled and the lowest empty state are means over any states that are degenerate with them. Those within 0.3 eV can differ, since a flatter band nearby can outweigh that state.", "The empty d shell of Cs isn't projected on, so the other atoms' shares take in part of that weight.", "These states are calculated without spin–orbit coupling, which would split Cs 5p.", "The remaining notes are on the crystal's structure and ground state.", "In our tests on five chlorides and bromides, the gap in r²SCAN with a U was up to 1.5 eV too narrow. We have tested no fluoride, whose gap may be several eV too narrow.", "r²SCAN+U can choose the wrong magnetic order, or give one to a crystal that really has none."], "caution": "Some of these results are doubtful; see the notes after them.", "structure": {"cell": {"a": 11.081, "c": 14.167}, "sites": [["Cs", "6a", 0, 0, 0.25], ["Cs", "18e", 0.3639, 0, 0.25], ["Mn", "6b", 0, 0, 0], ["F", "36f", 0.0171, 0.1665, 0.4121]], "relaxed_in": "r²SCAN+U (U = 1.7 eV on Mn)", "starting_structure": "a calculated one from the Alexandria database"}, "values": {"filled_shells": {"Cs 5p": {"electrons_per_atom": 5.9, "centre_eV": -7.6, "lower_mark_eV": -8.1, "upper_mark_eV": -6.6}, "Mn 3d": {"electrons_per_atom": 5.2, "centre_eV": -1.71, "lower_mark_eV": -4.3, "upper_mark_eV": 0.0}, "F 2p": {"electrons_per_atom": 5.8, "centre_eV": -3.28, "lower_mark_eV": -4.4, "upper_mark_eV": -2.6}}, "shares_within_0.3_eV_of_the_valence_band_top_percent": {"Mn 3d": 65, "F 2p": 32, "the rest": 2}, "shares_within_0.3_eV_of_the_conduction_band_bottom_percent": {"F 2p": 1, "the rest": 99}, "shares_of_the_highest_filled_state_percent": {"Mn 3d": 65, "F 2p": 33, "the rest": 3}, "shares_of_the_lowest_empty_state_percent": {"the rest": 100}, "other_spins_edge_below_the_valence_band_top_eV": 2.45, "other_spins_edge_above_the_conduction_band_bottom_eV": 0.11, "top_and_bottom_have_opposite_spins": false}, "ground_state": {"method": "r²SCAN+U", "program": "our DFT code", "energy_above_hull_meV_per_atom": 18, "magnetic_order": "ferromagnetic", "kind_of_order_is_decided_in_this_method": false}, "notes_on_the_results": {"notes": ["The highest energy at which Cs 5p holds most of the states is −7.07 eV, and the next band begins 2.30 eV above that.", "The rest of the states lies in shells that aren't named, such as most elements' outer s, or in no orbital, as between the atoms. At the conduction-band bottom it is so large that the named shells are a poor description. Most metals' empty p shells aren't projected on, so their neighbours' counts and shares take in part of that weight.", "The remaining notes are on the crystal's structure and ground state.", "The magnetic order is undecided, since the lowest states are too close to rank with confidence.", "The gap depends on the order: in r²SCAN+U and on the same k-points, another state, with opposed spins and no net moment, has a gap that is 0.06 eV wider."]}, "run_times": {"this_property": ["Our DFT code, r²SCAN+U single point with density of states (22 atoms, 4×4×4 k-mesh, 7×7×7 k-mesh for the density of states, spin-polarised): 48 s on 16 vCPUs (AMD EPYC)."]}}